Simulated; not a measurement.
{"formula": "Ba4FePu3O12", "space_group": "P-1", "property": "magnetic ground state among collinear orders", "method": {"name": "r²SCAN+U (U = 2.5 eV on Fe and 1 eV on Pu)", "program": "dft", "known_error": "On oxides and halides with a U in our tests, it told rightly whether a magnet has a net moment or is an antiferromagnet in 158 of 184, missed measured ordered moments by 0.3 μB on average, and gave an order to 10 of 11 that really have none."}, "notes": ["The moments are spins alone, and a site's is that within a sphere whose radius is about 0.4 of its atom's shortest bond.", "A label such as Pu3 counts that element's sites, in the structure's order.", "The values with spin–orbit coupling rest on a further run, with no atom moved and the spins started along c. All the others leave it out. A small change in an actinide's spin doesn't show that the coupling matters little.", "The crystal's structure is within 0.1 Å of space group C2/m.", "The moments on plutonium are the spins alone, without the orbital moment, which opposes the spin and is usually as large or larger. The real moments on plutonium, and their order, may be quite different, or they may vanish.", "In our tests on oxides, the gap in r²SCAN with a U missed measured ones by 0.5 eV on average, and was about as often too wide as too narrow.", "With a U, an order of the d orbitals can distort a crystal far more than it really does."], "caution": "Some of these results are doubtful; see the notes after them.", "structure": {"cell": {"a": 7.426, "b": 7.441, "c": 7.451, "alpha": 109.72, "beta": 109.88, "gamma": 108.7}, "sites": [["Ba", "1a", 0, 0, 0], ["Ba", "1e", 0.5, 0.5, 0], ["Ba", "1f", 0.5, 0, 0.5], ["Ba", "1g", 0, 0.5, 0.5], ["Fe", "1b", 0, 0, 0.5], ["Pu", "1c", 0, 0.5, 0], ["Pu", "1d", 0.5, 0, 0], ["Pu", "1h", 0.5, 0.5, 0.5], ["O", "2i", 0.0288, 0.2513, 0.7834], ["O", "2i", 0.237, 0.9679, 0.7085], ["O", "2i", 0.2418, 0.5367, 0.2838], ["O", "2i", 0.2445, 0.2426, 0.5015], ["O", "2i", 0.2505, 0.7434, 0.0016], ["O", "2i", 0.4585, 0.251, 0.2075]], "relaxed_in": "r²SCAN+U (U = 2.5 eV on Fe and 1 eV on Pu)", "starting_structure": "a calculated one from the Alexandria database"}, "values": {"magnetic_order": "ferrimagnetic", "kind_of_order_is_decided_in_this_method": false, "net_moment_μB_per_formula_unit": 8.0, "magnetisation_T": 0.29, "site_moments_μB": {"Fe": 4.01, "Pu3": 3.52, "Pu1": 2.85, "Pu2": -3.47, "O3": -0.05, "O4": 0.06, "O2": 0.12}, "with_spin_orbit": {"sizes_of_spin_moments_μB": {"Fe": 4.01, "Pu": {"from": 2.66, "to": 3.33}}, "net_spin_moment_μB_per_formula_unit": 7.84}, "without_it_on_the_same_k_points": {"sizes_of_spin_moments_μB": {"Fe": 4.01, "Pu": {"from": 2.85, "to": 3.52}}, "net_spin_moment_μB_per_formula_unit": 8.0}, "list_of_orders": [{"order": "spins opposed in 2/3 of the Fe–Pu pairs at 4.30 Å, 1/3 of the Pu–Pu pairs at 4.30 Å, 1/3 of the Fe–Pu pairs at 6.08 Å and all of the Fe–Fe pairs at 7.43 Å", "energy_meV_per_magnetic_atom": -0.7}, {"order": "parallel spins", "energy_meV_per_magnetic_atom": 0}, {"order": "the ground state's order (spins opposed in 1/3 of the Fe–Pu pairs at 4.30 Å, 2/3 of the Pu–Pu pairs at 4.30 Å, 1/3 of the Fe–Pu pairs at 6.08 Å and none of the Fe–Fe pairs at 7.43 Å)", "energy_meV_per_magnetic_atom": 1.0}, {"order": "Fe opposed to Pu (spins opposed in all of the Fe–Pu pairs at 4.30 Å, none of the Pu–Pu pairs at 4.30 Å, all of the Fe–Pu pairs at 6.08 Å and none of the Fe–Fe pairs at 7.43 Å)", "energy_meV_per_magnetic_atom": 18.8}, {"order": "spins opposed in all of the Fe–Pu pairs at 4.30 Å, all of the Pu–Pu pairs at 4.30 Å, none of the Fe–Pu pairs at 6.08 Å and all of the Fe–Fe pairs at 7.43 Å", "energy_meV_per_magnetic_atom": 24}]}, "ground_state": {"method": "r²SCAN+U", "program": "dft", "energy_above_hull_meV_per_atom": 48}, "notes_on_the_results": {"notes": ["By their coarse meshes of k-points, the list's energies can be several meV off.", "The crystal's relaxation began in space group Im-3m with 20 atoms in the primitive cell, and didn't keep that symmetry.", "The magnetic order is undecided, since the lowest states are too close to rank with confidence. One of them has opposed spins and no net moment, and the values are for another. Spins are opposed in all of the Fe–Pu2 pairs at 4.27 Å and in none of the Pu1–Pu3 pairs at 4.27 Å. The pairs that O bridges at over 140° are Fe–O–Pu at 4.28 Å (166°) and 4.33 Å (179°), 1/3 opposed; and Pu–O–Pu at 4.28 Å (161 to 162°) and 4.33 Å (178°), 2/3 opposed.", "This is the lowest state found from 20 collinear starts. The list's distances and energies, per Fe or Pu atom, are from rougher runs with fewer k-points, on the structure relaxed from parallel spins. With the two compared states relaxed and with the full k-points, this state lies 7.2 meV per Fe or Pu atom below parallel spins. The order that is lowest in the list was relaxed too, and ended clearly higher. In the rougher runs, an opposed order at −0.7 meV per Fe or Pu atom has a gap in r²SCAN+U that is 0.36 eV wider than parallel spins'. The list leaves out further states, from +1.2 up.", "The electrons with a U may settle in several states, and this is the lowest that a search found in this cell. The orbitals with a U have less symmetry than the starting structure, and the atoms were free to follow. A run that starts from free atoms' orbitals, with high parallel spins, ends instead in a metal. That lies 13 meV per atom above the lowest state that a search of the orbitals finds, with both on a starting guess that a learned potential had relaxed and DFT hadn't."]}}